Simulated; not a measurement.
{"formula": "V4AuC2S", "space_group": "P-6m2", "property": "plasma frequency and Fermi velocity", "method": {"name": "r²SCAN", "program": "The DFT code and BoltzTraP2 26.3.1", "known_error": "In our tests on 28 metals, its plasma frequencies missed the measured ones by 13% in the median and were mostly too high, most of all in the magnets Fe and FeSn, at 1.7 and 2.6 times the measured."}, "notes": ["BoltzTraP2 interpolated the bands from 208 irreducible k-points. The sums over the Fermi surface are at 300 K, without spin–orbit coupling. The plasma frequency is Drude's, unscreened. All electrons are taken to have one mean free path λ, which isn't calculated. Correlations that make electrons heavier are left out."], "structure": {"cell": {"a": 3.043, "c": 11.78}, "sites": [["V", "2g", 0, 0, 0.3611], ["V", "2h", "1/3", "2/3", 0.1862], ["Au", "1a", 0, 0, 0], ["C", "2i", "2/3", "1/3", 0.2678], ["S", "1d", "1/3", "2/3", 0.5]], "relaxed_in": "r²SCAN", "starting_structure": "a calculated one from the Open Quantum Materials Database"}, "values": {"plasma_frequency_eV": 3.36, "rms_fermi_velocity_1e5_m_per_s": 2.61, "resistivity_times_mean_free_path_1e-16_ohm_m2": 13.0, "lowest_plasma_frequency_eV": 2.66, "highest_plasma_frequency_eV": 3.66, "resistivity_times_mean_free_path_along_best_axis_1e-16_ohm_m2": 10.9, "resistivity_times_mean_free_path_along_worst_axis_1e-16_ohm_m2": 21.1}, "ground_state": {"method": "r²SCAN", "program": "dft", "energy_above_hull_meV_per_atom": 87, "magnetic_order": "none"}, "notes_on_the_results": {"notes": ["The plasma frequency is 3.66 eV in the ab plane and 2.66 along c, with a root mean square of 3.36. On their own k-mesh, these sums have 0.75 states per eV and atom at the Fermi level.", "The resistivity times λ is 10.9 × 10⁻¹⁶ Ω m² in the ab plane and 21.1 along c, with a harmonic mean of 13.0."]}, "run_times": {"this_property": ["r²SCAN single point with band energies, 2 runs (8 atoms, 676 k-points): 19 s (bands at 81 k-points) and 25 s (bands at 208 k-points) on 4 vCPUs.", "r²SCAN single point with band energies (8 atoms, 676 k-points, bands at 320 k-points): 14 s on 16 vCPUs (AMD EPYC).", "BoltzTraP2, band interpolation and Boltzmann transport, 2 runs (8 atoms, 7 bands): 5 s (81 irreducible k-points) and 5 s (208 irreducible k-points) on 4 vCPUs (AMD EPYC).", "Together these used 7.3 vCPU-minutes."]}}